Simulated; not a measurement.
{"material": "amorphous Nb₂O₅", "defect": "S in place of O", "method": "These results are calculated by density functional theory, in the hybrid HSE06 unless a key names another functional. The film is modelled by 6 periodic cells, with no surface, which were chosen from 8 for a low energy and a wide gap. First the learned potential PET-MAD-S 1.6 quenched them from the melt at about 60 K/ps, with springs to keep hot anions from pairing. r²SCAN then aged each by keeping whichever of over 100 local disturbances lowered it, and r²SCAN+rVV10 relaxed it to zero stress. Plain r²SCAN then relaxed its atoms once more. Each site is a random O atom of a cell. The film only relaxes about the defect, and isn't melted or annealed with it, so an impurity that was there during growth may be bonded otherwise. Our plane-wave PAW DFT code relaxed each charge at fixed volume and spin, first in r²SCAN (500 eV) from distorted starts and from the neighbouring charges' structures, and then in HSE06 (450 eV) from the best of those, at Γ. Spin–orbit coupling and zero-point motion are left out. Charged cells have Kumagai and Oba's correction, and vertical levels that of Gake et al., both in our own code, with the film's dielectric constants from perturbation theory in r²SCAN, at Γ in one to three of its cells.", "known_error": "In our tests, mostly on vacancies, H and main-group guests in oxides and nitrides, a site's thermodynamic level in HSE06 moved by 0.05 eV in VASP at the same structures (root mean square), by 0.2 in a cell four times as large, and by 0.2 with 60% more starts, which moved a mean of six sites by 0.1. Most hardly moved, and a few by 1 eV or more. Those starts moved HSE06's vertical levels by 0.4 eV, and formation energies in both HSE06 and r²SCAN by 0.2, apart from two sites in Si₃N₄. Where we compared them, HSE06's gaps of such cells lay from about 1.5 eV under measured ones (SiO₂ and AlN) to about 1 over (Nb₂O₅), so whether a level near an edge is in a real film's gap isn't settled.", "check_against_measurements": "In HSE06, eleven vertical levels in amorphous oxides were 0.9 eV from measured absorption, photoemission and detrapping energies (root mean square), which misses our bar of 0.6, though an absorption also has the attraction that these leave out. The error in a change was 1.2 eV, against 2.1 for predicting none. HSE06's thermodynamic levels in two silicate glasses failed against redox potentials in melts: under 80% of pairs were in order, and changes were worse than predicting none. A melt compensates each charge and these cells don't, and the errors follow the defect's charge, by about 1 eV for each unit.", "warnings": ["Some of these results are doubtful; see the notes after them."], "definitions": "A level is the Fermi level at which two relaxed charges are equal in energy, whatever barrier lies between them. A vertical level keeps the atoms of its first charge, and has no attraction between electron and hole. Each method's edges are its own highest filled and lowest empty levels of the same cell with nothing added. They can be tail states, and they and the film's own traps can lie on the miscoordinated atoms that a fast quench leaves. U is the level at which a charge gains an electron less that at which it loses one. It is given only at sites where every carrier is on or beside the defect, so its mean needn't be the difference of the mean levels. A carrier counts as spread if under about half of it lies in a sphere of 15 atoms' volume. So small a cell can't hold a shallow, hydrogen-like state. A state with no unpaired electron is spin-restricted. Each method has its own state of each charge, which is the lowest that it found, except that one with a spread carrier has to be 0.7 eV lower to count, and one with a carrier trapped elsewhere 0.5 eV. Charges that weren't tried can be lower, as the film itself can trap further carriers. A bond is any contact within 0.45 Å of the covalent radii's sum that no third atom bridges at over 80°. Formation energies have the Fermi level at the method's own valence edge, and exchange atoms with orthorhombic S₈ and O₂ molecules. They leave out what the glass itself gained, where undoing the defect shows a gain. An atom's spin or share is that in its Voronoi cell.", "charges_tried": ["+2", "+1", "0", "−1"], "site": "3 of 6", "place_angstrom": [8.24, 7.96, 7.9], "bonds_of_the_O_that_was_there_in_r2scan": "Nb at 1.88, Nb at 1.98 Å", "the_host_cells_atoms_by_number_of_bonds_in_r2scan": {"Nb": {"5": 15, "6": 15}, "O": {"1": 1, "2": 58, "3": 16}}, "structure_before_relaxing_made_from_the_r2scan_host": {"lattice_angstrom": [[11.75, 0.633, -0.668], [0.645, 11.845, -0.125], [-0.666, -0.126, 11.288]], "positions_angstrom": {"Nb1": [1.03, 0.92, 2.02], "Nb2": [6.25, 6.37, 5.54], "Nb3": [9.47, 6.59, 7.51], "Nb4": [0.09, 5.66, 10.86], "Nb5": [8.67, 11.7, 2.58], "Nb6": [3.38, 1.25, 7.48], "Nb7": [7.67, 9.99, 5.07], "Nb8": [6.0, 10.78, 8.37], "Nb9": [1.45, 8.86, 9.73], "Nb10": [4.15, 7.57, 7.63], "Nb11": [0.58, 3.43, 3.97], "Nb12": [4.41, 10.89, 3.3], "Nb13": [10.33, 3.9, 0.17], "Nb14": [7.87, 1.0, 9.8], "Nb15": [3.02, 8.23, 1.45], "Nb16": [5.35, 5.57, 0.38], "Nb17": [8.55, 8.78, 1.17], "Nb18": [7.04, 7.08, 9.2], "Nb19": [11.42, 10.81, 0.43], "Nb20": [7.35, 1.25, 6.17], "Nb21": [3.65, 2.7, 1.83], "Nb22": [4.13, 3.24, 5.2], "Nb23": [2.99, 4.23, 8.83], "Nb24": [11.64, 7.61, 2.38], "Nb25": [9.48, 4.25, 5.51], "Nb26": [8.15, 5.89, 2.36], "Nb27": [5.71, 0.15, 0.56], "Nb28": [2.42, 10.56, 6.39], "Nb29": [11.21, 9.23, 5.81], "Nb30": [0.96, 0.78, 9.57], "O31": [3.59, 1.39, 5.61], "O32": [8.13, 5.75, 6.13], "O33": [9.82, 11.8, 10.52], "O34": [11.18, 2.21, 0.68], "O35": [1.4, 8.02, 2.43], "O36": [2.39, 2.18, 9.06], "O37": [2.99, 0.69, 2.69], "O38": [10.12, 4.75, 7.2], "O39": [0.55, 10.19, 6.32], "O40": [8.37, 9.8, 3.23], "O41": [4.38, 6.92, 1.26], "O42": [5.96, 10.76, 4.26], "O43": [0.61, 1.54, 3.81], "O44": [8.98, 5.08, 0.81], "O45": [5.41, 10.92, 1.61], "O46": [3.13, 9.54, 0.25], "O47": [1.53, 0.48, 7.44], "O48": [7.92, 1.45, 7.94], "O49": [4.5, 1.59, 0.55], "O50": [10.93, 4.51, 10.37], "O51": [11.27, 4.06, 4.86], "O52": [7.1, 8.36, 5.47], "O53": [9.52, 9.92, 5.86], "O54": [7.16, 11.25, 6.5], "O55": [5.01, 0.95, 8.31], "O56": [6.58, 4.9, 1.52], "O57": [6.75, 6.25, 3.79], "O58": [10.7, 7.01, 9.0], "O59": [3.63, 3.28, 7.21], "O60": [3.09, 8.11, 9.21], "O61": [2.89, 8.8, 6.75], "O62": [5.62, 6.55, 10.44], "O63": [-0.64, 1.27, 9.3], "O64": [8.01, 10.63, 0.9], "O65": [1.81, 2.95, 2.11], "O66": [11.47, 8.71, 4.04], "O67": [10.56, 7.38, 6.26], "O68": [1.22, 10.91, 1.94], "O69": [9.6, 7.29, 2.31], "O70": [5.97, 2.27, 5.8], "O71": [6.38, 1.14, 10.79], "O72": [8.73, 2.6, 5.62], "O73": [1.8, 1.0, 0.18], "O74": [5.57, 8.88, 8.31], "O75": [5.22, 10.97, 10.11], "O76": [4.25, 11.04, 7.22], "O77": [11.06, 4.28, 2.01], "O78": [1.36, 7.1, 11.11], "O79": [8.55, 2.7, 10.36], "O80": [10.53, 9.32, 1.21], "O81": [6.77, 1.03, 2.1], "O82": [4.68, 2.9, 3.36], "O83": [1.67, 10.66, 9.24], "O84": [4.66, 7.4, 5.75], "O85": [0.39, 8.4, 8.26], "O86": [2.94, 10.87, 4.67], "O87": [5.23, 4.76, 5.5], "O88": [3.89, 9.15, 2.89], "O89": [11.77, 6.78, 0.6], "O90": [7.25, 7.58, 1.66], "O91": [7.82, 8.21, 10.68], "O92": [10.33, 11.96, 1.94], "O93": [0.59, 5.56, 3.88], "O94": [3.26, 5.87, 7.88], "O95": [4.34, 4.32, 10.01], "O96": [5.9, 6.48, 7.7], "O97": [8.22, 5.74, 9.12], "O98": [8.58, 12.06, 4.48], "O99": [3.9, 4.32, 1.0], "O100": [2.45, 3.8, 4.68], "O101": [8.96, 4.92, 3.73], "O102": [1.45, 4.71, 9.76], "O103": [7.69, 11.03, 9.02], "O104": [-0.15, 9.23, 11.01], "S105": [8.24, 7.96, 7.9]}}, "gap_in_hse06_ev": 4.45, "gap_in_r2scan_ev": 3.34, "levels": [{"charges": "+2/+1", "above_valence_edge_in_hse06_ev": 3.61, "below_conduction_edge_in_hse06_ev": 0.84, "above_valence_edge_in_r2scan_ev": 2.66}, {"charges": "+1/0", "above_valence_edge_in_hse06_ev": 2.06, "below_conduction_edge_in_hse06_ev": 2.38, "above_valence_edge_in_r2scan_ev": 1.32}, {"charges": "0/−1", "above_valence_edge_in_hse06_ev": 4.12, "below_conduction_edge_in_hse06_ev": 0.33, "above_valence_edge_in_r2scan_ev": 3.35, "notes_on_hse06": ["Here the spin changes on the atoms beside the S, and hardly on the S itself."]}, {"charges": "+2/0", "above_valence_edge_in_hse06_ev": 2.84, "below_conduction_edge_in_hse06_ev": 1.61, "above_valence_edge_in_r2scan_ev": 1.99}], "vertical_levels": [{"from_charge": "+1", "to_charge": "+2", "above_valence_edge_in_hse06_ev": 0.16, "below_conduction_edge_in_hse06_ev": 4.28}, {"from_charge": "+1", "to_charge": "0", "above_valence_edge_in_hse06_ev": 3.19, "below_conduction_edge_in_hse06_ev": 1.25}, {"from_charge": "0", "to_charge": "+1", "above_valence_edge_in_hse06_ev": 0.91, "below_conduction_edge_in_hse06_ev": 3.53}, {"from_charge": "−1", "to_charge": "0", "above_valence_edge_in_hse06_ev": 2.92, "below_conduction_edge_in_hse06_ev": 1.53}], "u_by_charge_in_hse06_ev": {"+1": -1.55, "0": 2.05}, "states_in_hse06": [{"charge": "+2", "unpaired_electrons": 0, "carriers": "on or beside the defect", "lowest_of_the_charges_tried_at_fermi_levels": "below 2.84 eV", "formation_energy_in_r2scan_ev": -0.75, "correction_included_in_hse06_ev": 0.31, "bonds_of_the_added_S": "O at 1.63, Nb at 2.67 Å", "new_bonds_between_anions": ["O103–S105 at 1.63 Å"], "unpaired_electrons_tried_in_either_method": [0, 2], "starts": {"HSE06": 1, "r²SCAN": 12}, "largest_force_ev_per_angstrom": 0.024, "relaxed_positions_of_atoms_that_moved_over_0.15_angstrom": {"Nb3": [9.55, 6.43, 7.45], "Nb8": [5.91, 10.74, 8.25], "Nb10": [3.93, 7.41, 7.51], "Nb14": [7.98, 1.19, 9.83], "Nb17": [8.57, 8.79, 1.33], "Nb18": [6.57, 7.59, 9.28], "Nb21": [3.71, 2.56, 1.86], "O38": [10.31, 4.8, 7.1], "O52": [7.16, 8.38, 5.64], "O53": [9.53, 10.12, 5.76], "O60": [2.86, 8.0, 9.09], "O67": [10.24, 7.6, 6.29], "O74": [5.27, 8.8, 8.4], "O75": [5.43, 10.85, 10.07], "O79": [8.55, 2.85, 10.42], "O85": [0.25, 8.51, 8.21], "O90": [7.26, 7.59, 1.89], "O91": [7.64, 8.17, 10.91], "O94": [3.03, 5.77, 7.71], "O95": [4.28, 4.44, 9.94], "O96": [5.72, 6.54, 7.76], "O97": [8.09, 6.77, 8.64], "O99": [4.04, 4.16, 0.99], "S105": [8.11, 9.6, 8.45]}}, {"charge": "+1", "unpaired_electrons": 1, "carriers": "on or beside the defect", "formation_energy_in_r2scan_ev": 1.91, "correction_included_in_hse06_ev": 0.13, "bonds_of_the_added_S": "Nb at 2.47, Nb at 2.58 Å", "atoms_with_most_spin": [{"atom": "S105", "spin": 0.81}], "other_minima": [{"uncorrected_energy_over_this_in_hse06_ev": 0.17, "unpaired_electrons": 1}], "unpaired_electrons_tried_in_either_method": [1], "starts": {"HSE06": 2, "r²SCAN": 14}, "largest_force_ev_per_angstrom": 0.023, "relaxed_positions_of_atoms_that_moved_over_0.15_angstrom": {"Nb3": [9.68, 6.37, 7.48], "Nb16": [5.31, 5.47, 0.49], "Nb18": [7.08, 6.84, 9.34], "O38": [10.32, 4.68, 7.1], "O52": [7.19, 8.37, 5.61], "O57": [6.85, 6.31, 3.89], "O62": [5.7, 6.36, 10.54], "O74": [5.39, 9.03, 8.22], "O91": [7.88, 8.06, 10.75], "O94": [3.38, 5.9, 7.99], "O96": [6.04, 6.6, 7.77], "O97": [8.36, 5.65, 9.05], "S105": [8.34, 8.5, 8.02]}}, {"charge": "0", "unpaired_electrons": 0, "lowest_of_the_charges_tried_at_fermi_levels": "above 2.84 eV and below 4.12 eV", "formation_energy_in_r2scan_ev": 3.23, "bonds_of_the_added_S": "Nb at 2.36, Nb at 2.37 Å", "unpaired_electrons_tried_in_either_method": [0, 2], "starts": {"HSE06": 1, "r²SCAN": 12}, "largest_force_ev_per_angstrom": 0.032, "relaxed_positions_of_atoms_that_moved_over_0.15_angstrom": {"O58": [10.83, 6.87, 8.93], "O74": [5.41, 8.98, 8.28], "O91": [7.79, 8.11, 10.83], "S105": [8.38, 8.5, 8.0]}}, {"charge": "−1", "unpaired_electrons": 1, "carriers": "on or beside the defect", "lowest_of_the_charges_tried_at_fermi_levels": "above 4.12 eV", "formation_energy_in_r2scan_ev": 6.58, "correction_included_in_hse06_ev": -0.06, "bonds_of_the_added_S": "Nb at 2.34, Nb at 2.35 Å", "atoms_with_most_spin": [{"atom": "Nb3", "spin": 0.48, "from_the_added_atom_angstrom": 2.3, "bonds": "O at 1.98, O at 2.02, O at 2.02, O at 2.04, O at 2.08, S at 2.34 Å"}, {"atom": "Nb18", "spin": 0.22, "from_the_added_atom_angstrom": 2.3, "bonds": "O at 1.80, O at 1.95, O at 2.01, O at 2.04, S at 2.35, O at 2.72 Å"}], "unpaired_electrons_tried_in_either_method": [1], "starts": {"HSE06": 1, "r²SCAN": 8}, "largest_force_ev_per_angstrom": 0.015, "relaxed_positions_of_atoms_that_moved_over_0.15_angstrom": {"Nb29": [11.16, 9.07, 5.76], "O53": [9.53, 9.9, 5.7], "O58": [10.86, 6.84, 8.88], "O74": [5.44, 8.99, 8.29], "O90": [7.27, 7.6, 1.84], "O91": [7.74, 8.17, 10.85], "O94": [3.36, 5.86, 7.99], "O96": [5.99, 6.61, 7.73], "O97": [8.37, 5.76, 9.2], "O103": [7.6, 11.19, 9.02], "S105": [8.53, 8.62, 8.13]}}], "notes_on_the_results": {"warnings": ["A later check found that this learned potential's quench tends to leave Nb₂O₅ too open. We haven't tested how that affects the defects."]}}